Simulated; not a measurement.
{"formula": "GaAs", "space_group": "F-43m", "property": "a dopant's or impurity's charge states, levels and formation energy", "of": {"defect": "P on Ga's site"}, "series": ["Guests on Ga's site in GaAs (F-43m)", "P on Ga's site in different crystals"], "results": {"r²SCAN": {"method": {"name": "r²SCAN supercell at one k-point, searched from several starting structures in PBEsol, corrected for its size, and set against HSE06's band edges, with the energies of the states that are stable or nearly so from a larger supercell of 128 atoms at four k-points", "program": "VASP 6.6.1 for the supercells and the alignment of the band edges, and our DFT code for the host's permittivities, gap in HSE06 and competing phases, with our own scripts for the search, the relaxations and the size correction", "known_error": "As it's run here, against 16 measured levels of s and p elements on a site (12 in Si or Ge), this method was 0.09 eV off on average, or 7% of the gap (34% at worst), where guessing mid-gap is 31% off. That passed our mark. It gave no value for 2 more. The tests of the method as it's run here weren't blind: the calculation, and our rules for which values count, were refined after results on those cases had been seen, though nothing was fitted to them. Formation energies were checked only for 8 interstitial 3d metals in Si, and were 0.43 eV (16%) from measured ones on average, and mostly too low.", "formation_energies": "They are VASP's, all shifted by under 0.01 eV, which is our DFT code's difference from it on single points at a charge of +1, each with its own elements. That is because VASP's PAW files here are lighter."}, "values": {"host_band_gap_in_HSE06_eV": 1.36, "stable_charges": [2, 1, 0], "transition_levels": [{"charges": "+2/+1", "above_valence_band_eV": 0.54, "below_conduction_band_eV": 0.81}, {"charges": "+1/0", "above_valence_band_eV": 0.91, "below_conduction_band_eV": 0.45}], "formation_energy_with_fermi_level_at_valence_band_top_eV": {"+2": 0.73, "+1": 1.27, "0": 2.17, "-1": 3.64, "-2": 5.47}, "formation_energy_with_fermi_level_in_mid_gap_eV": 1.95, "growth_for_these_energies": {"favours_the_defect": "most", "chemical_potentials_from_elements_at_0_K_eV": {"P": -0.14, "Ga": -0.9}, "in_equilibrium_with": ["elemental As", "solid GaP from the Materials Project"]}, "unpaired_electrons": {"+2": 0, "+1": 1, "0": 0}, "capture_of_a_carrier": {"check_of_the_relaxation_energy": {"method": "r²SCAN in VASP, on its own structures, corrected for each cell's size", "in_the_first_supercell_at_one_k_point_eV": 0.23, "in_128_atoms_with_four_k_points_eV": 0.16, "note": "If the defect's level is nearly degenerate, those four can hide a real Jahn–Teller distortion, and that cell's value may itself be too low."}, "doubt": "In r²SCAN a larger supercell with four k-points makes the relaxation energy 30% lower. If the defect's level is nearly degenerate, those four can hide a real Jahn–Teller distortion, and that cell's value may itself be too low. Neither cell's value is known to be right. This capture's own is the first cell's, so it and the distance, Huang–Rhys factor, barrier and emission that go with it can't be trusted. The zero-phonon line doesn't depend on it.", "charge_before": 2, "captures": "electron", "zero_phonon_line_eV": 0.81, "relaxation_energy_eV": 0.23, "mean_phonon_energy_meV": 23, "huang_rhys_factor": null, "classical_barrier_to_nonradiative_capture_eV": null, "emission_peak_if_radiative_eV": null, "emission_width_at_300_K_eV": null}}, "bader_charges": {"method": "Bader's partition of r²SCAN's density in our DFT code, on VASP's structures and spins, in units of e. They are usually much smaller than formal charges.", "by_the_cell's_charge": {"+2": {"guest": -0.1, "atom_that_it_replaces": 0.77, "nearest_neighbours": [{"element": "As", "count": 4, "mean_charge": -0.41, "in_the_perfect_crystal": -0.77}]}, "+1": {"guest": -0.05, "atom_that_it_replaces": 0.77, "nearest_neighbours": [{"element": "As", "count": 4, "mean_charge": -0.49, "in_the_perfect_crystal": -0.77}]}, "0": {"guest": 0.0, "atom_that_it_replaces": 0.77, "nearest_neighbours": [{"element": "As", "count": 4, "mean_charge": -0.57, "in_the_perfect_crystal": -0.77}]}}}, "second_code": {"method": "Our DFT code repeated the stable states in r²SCAN as single points on VASP's structures and spins, with its own PAW files and its own energies of the elements. It then searched each for a lower electronic state, with the spin free and the atoms held. The structures, the band edges, any change in a larger supercell and any hydrogen-like estimate are taken from the first calculation, so those aren't checked.", "levels_above_valence_band": {"(+2/+1)": {"VASP_eV": 0.54, "dft_eV": 0.56, "difference_as_percent_of_the_gap": 1.2}, "(+1/0)": {"VASP_eV": 0.91, "dft_eV": 0.91, "difference_as_percent_of_the_gap": 0.2}}, "formation_energy_from_the_elements_in_mid_gap": {"VASP_eV": 2.71, "dft_eV": 2.71, "difference_as_percent": -0.1}, "search_by_charge": {"+2": "It found no state more than 0.05 eV lower.", "+1": "It found no state more than 0.05 eV lower.", "0": "It found no state more than 0.05 eV lower."}}, "g0w0": {"method": "Our DFT code ran G₀W₀ from r²SCAN, without spin–orbit coupling, on the host's own cell, with a k-mesh of 4×4×4, and on the defect's closed shells, with the supercell's 54 sites and one k-point. A closed shell's quasiparticle gives the level with the atoms held, and our own code corrects that for the cell's size, taking its charge as a point. VASP's energy of the relaxation that follows is added where an electron leaves, and subtracted where one arrives. A level that takes several electrons at once is the mean of its steps. These levels weren't converged in the cell's size or checked against measurements, and a d or f level can depend strongly on the functional from which G₀W₀ starts.", "host's_gap_eV": 1.41, "levels": {"(+2/+1)": {"r²SCAN's_level_as_percent_of_HSE06's_gap": 40, "G₀W₀'s_level_above_its_valence_band_eV": 0.67, "as_percent_of_its_gap": 47, "steps": [{"from_charge": 2, "to_charge": 1, "G₀W₀'s_level_with_the_atoms_held_eV": 0.71, "r²SCAN's_relaxation_energy_eV": 0.23, "change_in_a_larger_supercell_eV": 0.18}]}, "(+1/0)": {"r²SCAN's_level_as_percent_of_HSE06's_gap": 67, "G₀W₀'s_level_above_its_valence_band_eV": 0.99, "as_percent_of_its_gap": 70, "steps": [{"from_charge": 0, "to_charge": 1, "G₀W₀'s_level_with_the_atoms_held_eV": 0.67, "r²SCAN's_relaxation_energy_eV": 0.2, "change_in_a_larger_supercell_eV": 0.12}]}}}}, "HSE06": {"method": {"name": "HSE06 supercell at one k-point, with the atoms relaxed from where r²SCAN left them after a search in PBEsol, and corrected for its size, with r²SCAN's changes of energy in a larger supercell of 128 atoms at four k-points", "program": "Our DFT code, after the semilocal runs in VASP 6.6.1, with our own scripts for the search, the relaxations and the size correction", "known_error": "As it's run here, against 18 measured levels of s and p elements on a site (13 in Si or Ge), this method was 0.08 eV off on average, or 9% of the gap (36% at worst), and mostly too high, where guessing mid-gap is 32% off. That passed our mark. The tests of the method as it's run here weren't blind: the calculation, and our rules for which values count, were refined after results on those cases had been seen, though nothing was fitted to them."}, "values": {"host_band_gap_eV": 1.36, "stable_charges": [2, 1, 0], "transition_levels": [{"charges": "+2/+1", "above_valence_band_eV": 0.66, "below_conduction_band_eV": 0.69}, {"charges": "+1/0", "above_valence_band_eV": 0.97, "below_conduction_band_eV": 0.39}], "capture_of_a_carrier": {"check_of_the_relaxation_energy": {"method": "r²SCAN in VASP, on its own structures, corrected for each cell's size", "in_the_first_supercell_at_one_k_point_eV": 0.23, "in_128_atoms_with_four_k_points_eV": 0.16, "note": "If the defect's level is nearly degenerate, those four can hide a real Jahn–Teller distortion, and that cell's value may itself be too low."}, "doubt": "In r²SCAN a larger supercell with four k-points makes the relaxation energy 30% lower. If the defect's level is nearly degenerate, those four can hide a real Jahn–Teller distortion, and that cell's value may itself be too low. Neither cell's value is known to be right. This capture's own is the first cell's, so it and the distance, Huang–Rhys factor, barrier and emission that go with it can't be trusted. The zero-phonon line doesn't depend on it.", "charge_before": 2, "captures": "electron", "zero_phonon_line_eV": 0.69, "relaxation_energy_eV": 0.21, "mean_phonon_energy_meV": 23, "huang_rhys_factor": null, "classical_barrier_to_nonradiative_capture_eV": null, "emission_peak_if_radiative_eV": null, "emission_width_at_300_K_eV": null}}}, "DD-RSH-CAM": {"method": {"name": "DD-RSH-CAM supercell at one k-point, with the atoms relaxed from where r²SCAN left them after a search in PBEsol, and corrected for its size, with r²SCAN's changes of energy in a larger supercell of 128 atoms at four k-points", "program": "Our DFT code, after the semilocal runs in VASP 6.6.1, with our own scripts for the search, the relaxations and the size correction", "known_error": "As it's run here, against 16 measured levels of s and p elements on a site (13 in Si or Ge), this method was 0.10 eV off on average, or 10% of the gap (42% at worst), and mostly too high, where guessing mid-gap is 31% off. That passed our mark. It gave no value for 2 more. The tests of the method as it's run here weren't blind: the calculation, and our rules for which values count, were refined after results on those cases had been seen, though nothing was fitted to them."}, "values": {"host_band_gap_eV": 1.57, "stable_charges": [2, 1, 0], "transition_levels": [{"charges": "+2/+1", "above_valence_band_eV": 0.67, "below_conduction_band_eV": 0.9}, {"charges": "+1/0", "above_valence_band_eV": 0.97, "below_conduction_band_eV": 0.6}], "capture_of_a_carrier": {"check_of_the_relaxation_energy": {"method": "r²SCAN in VASP, on its own structures, corrected for each cell's size", "in_the_first_supercell_at_one_k_point_eV": 0.23, "in_128_atoms_with_four_k_points_eV": 0.16, "note": "If the defect's level is nearly degenerate, those four can hide a real Jahn–Teller distortion, and that cell's value may itself be too low."}, "doubt": "In r²SCAN a larger supercell with four k-points makes the relaxation energy 30% lower. If the defect's level is nearly degenerate, those four can hide a real Jahn–Teller distortion, and that cell's value may itself be too low. Neither cell's value is known to be right. This capture's own is the first cell's, so it and the distance, Huang–Rhys factor, barrier and emission that go with it can't be trusted. The zero-phonon line doesn't depend on it.", "charge_before": 2, "captures": "electron", "zero_phonon_line_eV": 0.9, "relaxation_energy_eV": 0.22, "mean_phonon_energy_meV": 24, "huang_rhys_factor": null, "classical_barrier_to_nonradiative_capture_eV": null, "emission_peak_if_radiative_eV": null, "emission_width_at_300_K_eV": null}}}}, "formation_energy_from_the_elements_in_mid_gap": {"about": "The guest comes from its element at 0 K, and any atom that it replaces returns to its own, so no compound limits their chemical potentials. The Fermi level is in the middle of HSE06's gap, and each method has its own lowest charge there. The elements have r²SCAN's structures and magnetic orders in each method, but for weak moments and moves worth under 0.05 eV, and any change that r²SCAN found in a larger supercell is added in each. Unless it's noted otherwise, the r²SCAN and rev-vdW-DF2 values are VASP's, shifted by our DFT code's difference from it on single points in r²SCAN. The HSE06 value comes from the same code and supercells as its levels, with no dispersion forces. The rev-vdW-DF2 value comes from single points in VASP on r²SCAN's structures and spins, at each charge within 0.5 eV of the lowest in r²SCAN. HSE06's and rev-vdW-DF2's formation energies haven't been checked against measurements.", "r²SCAN": {"program": "VASP, shifted towards our DFT code", "charge": 1, "energy_eV": 2.71}, "HSE06": {"program": "our DFT code", "charge": 1, "energy_eV": 2.72, "by_charge_with_fermi_level_at_valence_band_top_eV": {"+2": 1.38, "+1": 2.04, "0": 3.0}}, "rev-vdW-DF2": {"program": "VASP, shifted towards our DFT code", "charge": 1, "energy_eV": 2.33}, "agreement": {"on_the_sign": "they agree", "spread_eV": 0.39, "spread_as_percent_of_the_mean_size": 15}}, "explaining_quantities": {"about": "These are for the first supercell, and the charges that came out stable, except those whose energy is only an estimate. Each functional relaxes from the last one's structure, and stops once it's predicted to gain under 8 meV more (16 in r²SCAN, after its first step), so distances may be a few hundredths of an Å off its own minimum, or still the last one's. One k-point can split bonds that should be equal, by as much as 6% for a soft centre in a narrow gap, and so a splitting of that size doesn't show a real distortion. A guest's move off its site may be false too. Orbitals are Kohn–Sham ones at the supercell's one k-point, which misses the band edges, and count from that functional's own valence-band top with no correction for the cell's charge, so they aren't transition levels. The nearest atoms needn't all be bonded.", "host_band_edges_on_r²SCAN's_structure_with_the_mean_potentials_aligned": {"r²SCAN": {"valence_band_top_eV": 0.0, "conduction_band_bottom_eV": 0.93}, "HSE06": {"valence_band_top_eV": -0.17, "conduction_band_bottom_eV": 1.19}}, "host_static_permittivity_in_r²SCAN_principal_values": [13.6, 13.6, 13.6], "r²SCAN": {"moments_and_shares": "within VASP's atomic spheres", "nearest_atoms_of_the_replaced_atom_Å": {"As": [2.45, 2.45, 2.45, 2.45]}, "by_charge": {"+2": {"no_atom_moved_in_this_functional": true, "nearest_atoms_Å": {"As": [2.4, 2.4, 2.4, 2.4]}, "guest_off_its_site_Å": 0.01, "largest_move_of_a_host_atom_Å": 0.07, "the_cell's_moment_μB": 0, "highest_filled_orbital": {"eV": -0.23, "percent_on_the_guest": 0}, "lowest_empty_orbital": {"eV": 0.68, "percent_on_the_guest": 20}}, "+1": {"no_atom_moved_in_this_functional": true, "nearest_atoms_Å": {"As": [2.41, 2.41, 2.47, 2.47]}, "guest_off_its_site_Å": 0.07, "largest_move_of_a_host_atom_Å": 0.1, "the_cell's_moment_μB": 1, "moment_on_the_guest_μB": 0.13, "highest_filled_orbital": {"eV": 0.38, "percent_on_the_guest": 20}, "lowest_empty_orbital": {"eV": 0.85, "percent_on_the_guest": 20}}, "0": {"nearest_atoms_Å": {"As": [2.43, 2.44, 2.53, 2.54]}, "largest_move_of_a_host_atom_Å": 0.22, "the_cell's_moment_μB": 0, "highest_filled_orbital": {"eV": 0.59, "percent_on_the_guest": 19}, "lowest_empty_orbital": {"eV": 1.66, "percent_on_the_guest": 14}}}}, "HSE06": {"moments_and_shares": "Hirshfeld's and Voronoi's, in our DFT code", "nearest_atoms_of_the_replaced_atom_Å": {"As": [2.45, 2.45, 2.45, 2.45]}, "by_charge": {"+2": {"no_atom_moved_in_this_functional": true, "nearest_atoms_Å": {"As": [2.4, 2.4, 2.4, 2.4]}, "guest_off_its_site_Å": 0.01, "largest_move_of_a_host_atom_Å": 0.07, "the_cell's_moment_μB": 0, "highest_filled_orbital": {"eV": -0.3, "percent_on_the_guest": 1}, "lowest_empty_orbital": {"eV": 1.13, "percent_on_the_guest": 15}}, "+1": {"no_atom_moved_in_this_functional": true, "nearest_atoms_Å": {"As": [2.41, 2.41, 2.47, 2.47]}, "guest_off_its_site_Å": 0.07, "largest_move_of_a_host_atom_Å": 0.1, "the_cell's_moment_μB": 1, "moment_on_the_guest_μB": 0.16, "highest_filled_orbital": {"eV": 0.47, "percent_on_the_guest": 16}, "lowest_empty_orbital": {"eV": 1.26, "percent_on_the_guest": 15}}, "0": {"nearest_atoms_Å": {"As": [2.42, 2.42, 2.52, 2.53]}, "largest_move_of_a_host_atom_Å": 0.22, "the_cell's_moment_μB": 0, "highest_filled_orbital": {"eV": 0.61, "percent_on_the_guest": 16}, "lowest_empty_orbital": {"eV": 2.07, "percent_on_the_guest": 17}}}}, "DD-RSH-CAM": {"moments_and_shares": "Hirshfeld's and Voronoi's, in our DFT code", "nearest_atoms_of_the_replaced_atom_Å": {"As": [2.45, 2.45, 2.45, 2.45]}, "by_charge": {"+2": {"nearest_atoms_Å": {"As": [2.38, 2.38, 2.38, 2.38]}, "guest_off_its_site_Å": 0.01, "largest_move_of_a_host_atom_Å": 0.08, "the_cell's_moment_μB": 0, "highest_filled_orbital": {"eV": -0.28, "percent_on_the_guest": 1}, "lowest_empty_orbital": {"eV": 1.16, "percent_on_the_guest": 15}}, "+1": {"no_atom_moved_in_this_functional": true, "nearest_atoms_Å": {"As": [2.41, 2.41, 2.47, 2.47]}, "guest_off_its_site_Å": 0.07, "largest_move_of_a_host_atom_Å": 0.1, "the_cell's_moment_μB": 1, "moment_on_the_guest_μB": 0.16, "highest_filled_orbital": {"eV": 0.46, "percent_on_the_guest": 16}, "lowest_empty_orbital": {"eV": 1.26, "percent_on_the_guest": 15}}, "0": {"nearest_atoms_Å": {"As": [2.41, 2.41, 2.51, 2.52]}, "largest_move_of_a_host_atom_Å": 0.23, "the_cell's_moment_μB": 0, "highest_filled_orbital": {"eV": 0.61, "percent_on_the_guest": 16}, "lowest_empty_orbital": {"eV": 2.1, "percent_on_the_guest": 18}}}}}, "structure": {"host": {"relaxed_in": "r²SCAN", "relaxed_by": "our DFT code", "cell": {"a": 5.668}, "sites": [["Ga", "4a", 0, 0, 0], ["As", "4c", 0.25, 0.25, 0.25]], "starting_structure": "a measured one from the Crystallography Open Database"}, "defect_in_r²SCAN": {"supercell_vectors_Å": [[-8.502, 0.0, 8.502], [0.0, 8.502, 8.502], [-8.502, 8.502, 0.0]], "the_16_nearest_atoms_from_the_guest_by_charge_Å": {"+2": [["As", 1.39, -1.39, -1.38], ["As", -1.38, 1.38, -1.39], ["As", -1.38, -1.39, 1.39], ["As", 1.39, 1.38, 1.39], ["Ga", -2.84, 0.06, 2.84], ["Ga", 2.85, 0.05, -2.84], ["Ga", -0.05, 2.85, 2.85], ["Ga", 2.85, 2.84, -0.05], ["Ga", -2.85, 2.85, 0.05], ["Ga", -2.84, -2.85, -0.06], ["Ga", -0.06, -2.85, -2.85], ["Ga", 0.06, 2.85, -2.85], ["Ga", 2.85, -2.85, 0.06], ["Ga", 0.07, -2.86, 2.85], ["Ga", 2.86, -0.07, 2.85], ["Ga", -2.85, -0.06, -2.86]], "+1": [["As", -1.37, 1.43, -1.37], ["As", 1.36, 1.47, 1.35], ["As", 1.45, -1.33, -1.5], ["As", -1.5, -1.33, 1.44], ["Ga", -0.02, -2.78, 2.83], ["Ga", 2.83, -2.78, -0.02], ["Ga", 2.81, 0.02, 2.81], ["Ga", -0.02, -2.78, -2.87], ["Ga", -2.88, -2.78, -0.02], ["Ga", -2.84, 0.01, -2.84], ["Ga", -0.07, 2.9, 2.82], ["Ga", 2.82, 2.9, -0.07], ["Ga", -2.84, 2.88, 0.04], ["Ga", 0.04, 2.88, -2.85], ["Ga", 2.86, 0.09, -2.9], ["Ga", -2.9, 0.09, 2.86]], "0": [["As", 1.31, 1.59, 1.3], ["As", -1.38, 1.47, -1.38], ["As", 1.47, -1.23, -1.66], ["As", -1.67, -1.23, 1.47], ["Ga", -0.15, -2.66, 2.77], ["Ga", 2.77, -2.66, -0.14], ["Ga", 2.74, 0.14, 2.75], ["Ga", -0.03, -2.67, -2.94], ["Ga", -2.95, -2.68, -0.03], ["Ga", -2.87, 0.1, -2.86], ["Ga", -0.11, 2.99, 2.76], ["Ga", 2.76, 2.99, -0.11], ["Ga", -0.02, 2.94, -2.87], ["Ga", -2.88, 2.94, -0.01], ["Ga", 2.84, 0.18, -3.0], ["Ga", -3.01, 0.17, 2.84]]}}}, "notes": {"on all the methods": ["Charges from +2 to −4 were calculated, in a supercell of 54 atoms whose images lie 12.0 Å apart. There, at one mean-value k-point, away from Γ, VASP relaxed 79 defect structures with PBEsol, and then, with r²SCAN, the best at each charge that the defect held. A relaxation stops, often at its first step in the second functional, once it is predicted to gain under 4 meV more in the first or 8 meV in the second (16 after its first step), and that gain is counted. One that runs out of steps may have up to 50 meV left. The size correction (after Kumagai and Oba) uses a static permittivity of 13.6. Of the structures in PBEsol, 40 began from random distortions, at charges of +2, +1, 0 and −1, and one of these came to no usable end. Where PBEsol left other forms near the best there, the lowest few were relaxed in r²SCAN too. Last, eight in PBEsol began from the best structure of a nearby charge, which led to a lower state at a charge of −2. That stage, with its finds carried to nearby charges, lowered the first supercell's own state by 0.13 eV at −2.", "Only the nearest neighbours are listed, so longer bonds may be left out.", "Every value leaves out spin–orbit coupling, which in r²SCAN narrows the host's gap by 0.11 eV (11%).", "The host was relaxed with its symmetry kept. On a coarser k-mesh that both codes took, VASP's gap with the supercell's PAW files differs from our DFT code's in HSE06 by −0.016 eV (−1.2%), and in DD-RSH-CAM by −0.075 eV (−4.7%). The conduction-band bottom is set by our DFT code's gap, so depths below it from VASP's cells would change by as much against VASP's own.", "DD-RSH-CAM's share of exact exchange comes from the electronic permittivity in r²SCAN, and wasn't made self-consistent. Fitted to the screening in the random-phase approximation on r²SCAN's bands, its inverse range is 1.20 Å⁻¹.", "The search can still miss a lower structure. In 91 settled defects of a random sample, twelve further random starting structures at each charge that they held lowered the least energy at some Fermi level by over 0.1 eV in 11, in r²SCAN's first supercell. The median of those falls was 0.4 eV (17% of the gap), and the largest 1.9 eV. Counting unstable charges too, 27 of 424 states fell by over 0.1 eV. This record's values include no such further random structures.", "At a charge of −2, the search's last stage replaced its earlier state, for a gain of under 0.5 eV. That earlier state could still be the lower in a larger supercell or a hybrid.", "To scale any error here, 0.1 eV is 7.4% of this crystal's gap in HSE06. The tests and other runs of ours that the methods' notes cite mostly used earlier builds of the programs."], "on r²SCAN": ["Aligned by the mean electrostatic potential, HSE06's valence-band top lies 0.17 eV below r²SCAN's, and its conduction-band bottom 0.25 eV above r²SCAN's, whose gap is 0.93 eV with the supercell's settings. Unless it is said below, a deep level stays put while those edges move, so its depth changes by that edge's shift.", "With r²SCAN, VASP also relaxed the states that are stable or nearly so in a larger supercell, of 128 atoms whose images lie 16.0 Å apart, and corrected them likewise. That changed their energies by −0.06 eV at +2, +0.13 eV at +1, +0.25 eV at 0 and +0.26 eV at −1. In that cell they and the perfect crystal were last relaxed with four k-points in place of one, which by itself changed their energies by up to 0.12 eV. The results include those changes, while the structures and the relaxation that follows a capture are the first cell's. Any other charge takes the change of the nearest one that was repeated. Counting from the valence-band top, the first cell alone gave (+2/+1) at 0.36 eV; (+1/0) at 0.78 eV. A still larger cell might move (+2/+1), (+1/0) and the formation energy by up to as much again, either way.", "No negative state was found to be stable in the gap (though the crossing (0/−1) lies only 0.11 eV inside the conduction band).", "At a charge of +2, it has 4 As at 2.40 Å, where Ga had 4 As at 2.45 Å. At a charge of +1, with one unpaired electron and 63% of the atoms' spin on one P and two As, it has 4 As at 2.41 to 2.47 Å, where Ga had 4 As at 2.45 Å. At a charge of 0, it has 4 As at 2.43 to 2.54 Å, where Ga had 4 As at 2.45 Å.", "At a charge of −2 it or the atoms near it can rearrange, but the best such structure that was found misses being stable by 0.59 eV where it comes nearest: it has 2 As at 2.26 Å, where Ga had 4 As at 2.45 Å (of which 2 As are now 3.00 to 3.79 Å away), and lies 1.8 Å off the site.", "At a charge of +2 the defect can capture an electron from the conduction-band bottom, which frees 0.81 eV. The atoms then move, by 2.4 amu^½ Å in mass-weighted distance, and give 0.23 eV to phonons. By the forces that set off that motion, the phonons' mean energy is 23 meV. Any error in HSE06's gap passes into these energies. In our tests of an earlier version of this method in GaN, emission peaks were 0.15 to 0.9 eV too low, or 4 to 26% of its gap. In r²SCAN a larger supercell with four k-points makes the relaxation energy 30% lower. If the defect's level is nearly degenerate, those four can hide a real Jahn–Teller distortion, and that cell's value may itself be too low. Neither cell's value is known to be right. This capture's own is the first cell's, so it and the distance, Huang–Rhys factor, barrier and emission that go with it can't be trusted. The zero-phonon line doesn't depend on it.", "With the Fermi level at the valence-band top, the formation energy is 7.80 eV at a charge of −3 and 10.27 eV at −4. By these runs those charges are never stable, and in a larger cell the defect may not keep them.", "The chemical potentials rest on energies at 0 K in r²SCAN, by our DFT code, of the elements, the host and any competing phases, each relaxed within its symmetry and searched for lower magnetic states in small cells. Those phases were picked from lists of known and predicted crystals by earlier calculations and learned potentials' estimates, so one may have been missed. Unmeasured cells that seem to be only the host with a little of the guest weren't counted."], "on HSE06": ["Our DFT code then relaxed the perfect cell and seven of the defect's structures in HSE06, on the same lattice. The perfect cell's atoms hardly moved. The valence-band top is the perfect cell's highest level, moved by HSE06's step from its k-point to the true top, and the gap of 1.4 eV is HSE06's by our DFT code.", "At each structure's end our DFT code searched for a lower electronic state, with the net spin free. The atoms were held in that search, so it can miss a state that is lower only once they have moved. For the states that count it found none more than 0.03 eV lower.", "With r²SCAN, VASP also relaxed the states that are stable or nearly so in a larger supercell, of 128 atoms whose images lie 16.0 Å apart, and corrected them likewise. That changed their energies by −0.06 eV at +2, +0.13 eV at +1, +0.25 eV at 0 and +0.26 eV at −1. In that cell they and the perfect crystal were last relaxed with four k-points in place of one, which by itself changed their energies by up to 0.12 eV. HSE06 wasn't run in that cell, and its energies at those charges are given the same changes. A still larger cell might move a level by up to as much again, either way. Any other charge takes the change of the nearest one that was repeated.", "As the Fermi level rises through the gap, the defect's charge goes from +2 to +1, then 0. (+2/+1) lies 0.66 eV above the valence-band top and 0.69 eV below the conduction-band bottom. (+1/0) lies 0.97 eV above the valence-band top and 0.39 eV below the conduction-band bottom. No negative state was found to be stable in the gap (though the crossing (0/−1) lies only 0.20 eV inside the conduction band).", "Counting from the valence-band top, the study from r²SCAN's energies, in the same gap, has (+2/+1) at 0.54 eV; (+1/0) at 0.90 eV.", "At a charge of +2, it has 4 As at 2.40 Å, where Ga had 4 As at 2.45 Å. At a charge of +1, with one unpaired electron and 54% of the atoms' spin on two As and one P, it has 4 As at 2.41 to 2.47 Å, where Ga had 4 As at 2.45 Å. At a charge of 0, it has 4 As at 2.42 to 2.53 Å, where Ga had 4 As at 2.45 Å.", "At a charge of −2 it can rearrange, but the best such structure that was found misses being stable by 0.70 eV where it comes nearest: it has 2 As at 2.26 Å, where Ga had 4 As at 2.45 Å (of which 2 As are now 3.00 to 3.78 Å away), and lies 1.8 Å off the site.", "The defect's own relaxation in HSE06 gained 0.00 eV at +2, 0.00 eV at +1, 0.01 eV at 0, 0.00 eV at −1, 0.01 eV at −2, 0.04 eV at −3 and 0.01 eV at −4.", "At a charge of +2 the defect can capture an electron from the conduction-band bottom, which frees 0.69 eV. The atoms then move, by 2.8 amu^½ Å in mass-weighted distance, and give 0.21 eV to phonons. By the forces that set off that motion, the phonons' mean energy is 23 meV. Any error in HSE06's gap passes into these energies. This hybrid's light, as it's calculated here, wasn't checked against measurement. In r²SCAN a larger supercell with four k-points makes the relaxation energy 30% lower. If the defect's level is nearly degenerate, those four can hide a real Jahn–Teller distortion, and that cell's value may itself be too low. Neither cell's value is known to be right. This capture's own is the first cell's, so it and the distance, Huang–Rhys factor, barrier and emission that go with it can't be trusted. The zero-phonon line doesn't depend on it."], "on DD-RSH-CAM": ["Our DFT code then relaxed the perfect cell and eight of the defect's structures in DD-RSH-CAM, on the same lattice. The perfect cell's atoms hardly moved. The valence-band top is the perfect cell's highest level, moved by DD-RSH-CAM's step from its k-point to the true top, and the gap of 1.6 eV is DD-RSH-CAM's by our DFT code. DD-RSH-CAM's share of exact exchange falls from 100% at short range to 9% at long range, which is the inverse of the crystal's electronic permittivity, and is half way between at 0.4 Å.", "At each structure's end our DFT code searched for a lower electronic state, with the net spin free. The atoms were held in that search, so it can miss a state that is lower only once they have moved. For the states that count it found none more than 0.03 eV lower.", "With r²SCAN, VASP also relaxed the states that are stable or nearly so in a larger supercell, of 128 atoms whose images lie 16.0 Å apart, and corrected them likewise. That changed their energies by −0.06 eV at +2, +0.13 eV at +1, +0.25 eV at 0 and +0.26 eV at −1. In that cell they and the perfect crystal were last relaxed with four k-points in place of one, which by itself changed their energies by up to 0.12 eV. DD-RSH-CAM wasn't run in that cell, and its energies at those charges are given the same changes. A still larger cell might move a level by up to as much again, either way. Any other charge takes the change of the nearest one that was repeated.", "As the Fermi level rises through the gap, the defect's charge goes from +2 to +1, then 0. (+2/+1) lies 0.67 eV above the valence-band top and 0.90 eV below the conduction-band bottom. (+1/0) lies 0.97 eV above the valence-band top and 0.60 eV below the conduction-band bottom. No negative state was found to be stable in the gap (though −1 misses by under 0.01 eV).", "Counting from the valence-band top, the study from r²SCAN's energies, in HSE06's gap of 1.4 eV, has (+2/+1) at 0.54 eV; (+1/0) at 0.90 eV. That puts (+2/+1) 0.81 eV and (+1/0) 0.45 eV below HSE06's conduction-band bottom.", "At a charge of +2, it has 4 As at 2.38 Å, where Ga had 4 As at 2.45 Å. At a charge of +1, with one unpaired electron and 53% of the atoms' spin on two As and one P, it has 4 As at 2.41 to 2.47 Å, where Ga had 4 As at 2.45 Å. At a charge of 0, it has 4 As at 2.41 to 2.52 Å, where Ga had 4 As at 2.45 Å.", "At a charge of −2 it can rearrange, but the best such structure that was found misses being stable by 0.31 eV where it comes nearest: it has 2 As at 2.25 Å, where Ga had 4 As at 2.45 Å (of which 2 As are now 2.97 to 3.73 Å away), and lies 1.8 Å off the site.", "The defect's own relaxation in DD-RSH-CAM gained 0.01 eV at +2, 0.00 eV at +1, 0.01 eV at 0, 0.02 eV at −1, 0.02 eV at −2, 0.03 eV at −3 and 0.03 eV at −4.", "At a charge of +2 the defect can capture an electron from the conduction-band bottom, which frees 0.90 eV. The atoms then move, by 2.6 amu^½ Å in mass-weighted distance, and give 0.22 eV to phonons. Of that relaxation, 0.02 eV is the correction for the cell's size, mostly for the ions' polarisation beyond it. The motion and its forces are only those within the cell. By the forces that set off that motion, the phonons' mean energy is 24 meV. Any error in DD-RSH-CAM's gap passes into these energies. This hybrid's light, as it's calculated here, wasn't checked against measurement. In r²SCAN a larger supercell with four k-points makes the relaxation energy 30% lower. If the defect's level is nearly degenerate, those four can hide a real Jahn–Teller distortion, and that cell's value may itself be too low. Neither cell's value is known to be right. This capture's own is the first cell's, so it and the distance, Huang–Rhys factor, barrier and emission that go with it can't be trusted. The zero-phonon line doesn't depend on it."]}, "run_times": ["HSE06 single point, with a search for lower states, in our DFT code (54 atoms): 153 s on 8 vCPUs (AMD EPYC).", "HSE06 relaxation, with a search for lower states, in our DFT code, 3 runs (54 atoms): 97 to 683 s each on 8 vCPUs (AMD EPYC, Intel Xeon).", "HSE06 band edges of the host in our DFT code (2 atoms): 4 s on 16 vCPUs (AMD EPYC).", "HSE06 relaxation, with a search for lower states, in our DFT code, 6 runs (54 atoms): 11 to 40 s each on one H200.", "DD-RSH-CAM single point, with a search for lower states, in our DFT code (54 atoms): 197 s on 8 vCPUs (AMD EPYC).", "DD-RSH-CAM relaxation, with a search for lower states, in our DFT code, 4 runs (54 atoms): 93 to 4,499 s each on 8 vCPUs (AMD EPYC, Intel Xeon).", "DD-RSH-CAM band edges of the host in our DFT code (2 atoms): 6 s on 16 vCPUs (AMD EPYC).", "DD-RSH-CAM relaxation, with a search for lower states, in our DFT code, 6 runs (54 atoms): 18 to 29 s each on one H200.", "HSE06 single point, with a search for lower states, in our DFT code (54 atoms): 14 s on one H200.", "DD-RSH-CAM single point, with a search for lower states, in our DFT code (54 atoms): 17 s on one H200.", "HSE06 single point of a reference in our DFT code, 2 runs (4 atoms): 9 to 23 s each on 8 vCPUs (AMD EPYC).", "r²SCAN single point, with a search for lower states, in our DFT code, 4 runs (54 atoms): 32 to 77 s each on 8 vCPUs (AMD EPYC).", "r²SCAN single point of a reference in our DFT code, 2 runs (4 atoms): 3 to 4 s each on 8 vCPUs (AMD EPYC).", "G₀W₀ of the host in our DFT code (2 atoms): 6 s on 16 vCPUs (AMD EPYC).", "G₀W₀ of a doped supercell in our DFT code, 2 runs (54 atoms): 57 to 60 s each on 16 vCPUs (AMD EPYC)."]}